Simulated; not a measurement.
{"series": "Ions by the loss of F from MF2(NH2)2, in the gas", "what_changes": "the central atom, M", "about": "These values are gathered from the members' own records, and the series may have further members that aren't given here. A pair of members is compared in the methods that have both. The methods disagree on it if two put it in opposite orders, each by more than any stated margin, and it's otherwise too close to tell if one is within that margin. Signs are counted likewise. A percentage is null where the mean size is within the margin. Agreement between methods doesn't show that they're right.", "quantities": [{"quantity": "the threshold at 0 K of dissociative attachment, with the electron on what is lost, in eV", "methods_and_checks": ["A threshold is the least energy that an electron has to bring for the parts at rest, with no barrier or resonance calculated, and a negative one means that the step gives out energy. Single points in PySCF, in a triple-zeta basis with diffuse functions (quadruple zeta for CCSD(T)), on ωB97X-D3(BJ) structures, with a shared spin–orbit shift and, unless the value is vertical, zero-point energy. A member may never have been made. Each ion has the lowest form that any start reached. Other isomers weren't searched for, and may lie lower. Thresholds of attachment aren't checked against measurements."], "members": [{"member": "e⁻ + SiF2(NH2)2 → SiF(NH2)2 + F⁻", "ωB97M-V": 3.77, "PBE0-D3(BJ)": 3.58, "r²SCAN-D4": 3.6, "B2GP-PLYP-D3(BJ)": 3.66, "CCSD(T)": 3.78}, {"member": "e⁻ + GeF2(NH2)2 → GeF(NH2)2 + F⁻", "ωB97M-V": 2.21, "PBE0-D3(BJ)": 2.17, "r²SCAN-D4": 2.15, "B2GP-PLYP-D3(BJ)": 2.22, "CCSD(T)": 2.35}, {"member": "e⁻ + SnF2(NH2)2 → SnF(NH2)2 + F⁻", "ωB97M-V": 1.55, "PBE0-D3(BJ)": 1.47, "r²SCAN-D4": 1.43, "B2GP-PLYP-D3(BJ)": 1.48, "CCSD(T)": 1.64}], "agreement": {"margin": 0.05, "all methods": {"on_each_member's_sign": {"agree": 3, "disagree": 0}, "on_each_pair's_order": {"agree": 3, "disagree": 0}}, "PBE0-D3(BJ) against ωB97M-V": {"on_each_member's_sign": {"agree": 3, "disagree": 0}, "on_each_pair's_order": {"agree": 3, "disagree": 0}, "mean_difference": -0.103, "mean_absolute_difference_as_percent_of_the_mean_size": 4.1, "mean_absolute_difference_in_changes_between_members_as_percent_of_their_mean_size": 6.8}, "r²SCAN-D4 against ωB97M-V": {"on_each_member's_sign": {"agree": 3, "disagree": 0}, "on_each_pair's_order": {"agree": 3, "disagree": 0}, "mean_difference": -0.117, "mean_absolute_difference_as_percent_of_the_mean_size": 4.6, "mean_absolute_difference_in_changes_between_members_as_percent_of_their_mean_size": 5.0}, "B2GP-PLYP-D3(BJ) against ωB97M-V": {"on_each_member's_sign": {"agree": 3, "disagree": 0}, "on_each_pair's_order": {"agree": 3, "disagree": 0}, "mean_difference": -0.0567, "mean_absolute_difference_as_percent_of_the_mean_size": 2.5, "mean_absolute_difference_in_changes_between_members_as_percent_of_their_mean_size": 5.4}, "CCSD(T) against ωB97M-V": {"on_each_member's_sign": {"agree": 3, "disagree": 0}, "on_each_pair's_order": {"agree": 3, "disagree": 0}, "mean_difference": 0.08, "mean_absolute_difference_as_percent_of_the_mean_size": 3.2, "mean_absolute_difference_in_changes_between_members_as_percent_of_their_mean_size": 5.9}}}, {"quantity": "the threshold at 0 K of dissociative ionisation, in eV", "methods_and_checks": ["A threshold is the least energy that an electron has to bring for the parts at rest, with no barrier or resonance calculated, and a negative one means that the step gives out energy. Single points in PySCF, in a triple-zeta basis with diffuse functions (quadruple zeta for CCSD(T)), on ωB97X-D3(BJ) structures, with a shared spin–orbit shift and, unless the value is vertical, zero-point energy. A member may never have been made. Each ion has the lowest form that any start reached. Other isomers weren't searched for, and may lie lower. The check that follows covers only the members that are marked as within it. On 16 measured thresholds of dissociative ionisation (of halomethanes, three hydrides and three carbonyls), ωB97M-V is off by a mean of 0.25 eV (2.1%), which passes the limit of 3% that was set beforehand, as do its trends."], "members": [{"member": "e⁻ + SiF2(NH2)2 → SiF(NH2)2⁺ + F + 2 e⁻", "ωB97M-V": 13.32, "PBE0-D3(BJ)": 13.21, "r²SCAN-D4": 13.34, "B2GP-PLYP-D3(BJ)": 13.31, "CCSD(T)": 13.45}, {"member": "e⁻ + GeF2(NH2)2 → GeF(NH2)2⁺ + F + 2 e⁻", "ωB97M-V": 12.63, "PBE0-D3(BJ)": 12.51, "r²SCAN-D4": 12.66, "B2GP-PLYP-D3(BJ)": 12.63, "CCSD(T)": 12.74}, {"member": "e⁻ + SnF2(NH2)2 → SnF(NH2)2⁺ + F + 2 e⁻", "ωB97M-V": 12.44, "PBE0-D3(BJ)": 12.29, "r²SCAN-D4": 12.46, "B2GP-PLYP-D3(BJ)": 12.4, "CCSD(T)": 12.54}], "agreement": {"margin": 0.05, "all methods": {"on_each_member's_sign": {"agree": 3, "disagree": 0}, "on_each_pair's_order": {"agree": 3, "disagree": 0}}, "PBE0-D3(BJ) against ωB97M-V": {"on_each_member's_sign": {"agree": 3, "disagree": 0}, "on_each_pair's_order": {"agree": 3, "disagree": 0}, "mean_difference": -0.127, "mean_absolute_difference_as_percent_of_the_mean_size": 1.0, "mean_absolute_difference_in_changes_between_members_as_percent_of_their_mean_size": 4.5}, "r²SCAN-D4 against ωB97M-V": {"on_each_member's_sign": {"agree": 3, "disagree": 0}, "on_each_pair's_order": {"agree": 3, "disagree": 0}, "mean_difference": 0.0233, "mean_absolute_difference_as_percent_of_the_mean_size": 0.2, "mean_absolute_difference_in_changes_between_members_as_percent_of_their_mean_size": 1.1}, "B2GP-PLYP-D3(BJ) against ωB97M-V": {"on_each_member's_sign": {"agree": 3, "disagree": 0}, "on_each_pair's_order": {"agree": 3, "disagree": 0}, "mean_difference": -0.0167, "mean_absolute_difference_as_percent_of_the_mean_size": 0.1, "mean_absolute_difference_in_changes_between_members_as_percent_of_their_mean_size": 4.5}, "CCSD(T) against ωB97M-V": {"on_each_member's_sign": {"agree": 3, "disagree": 0}, "on_each_pair's_order": {"agree": 3, "disagree": 0}, "mean_difference": 0.113, "mean_absolute_difference_as_percent_of_the_mean_size": 0.9, "mean_absolute_difference_in_changes_between_members_as_percent_of_their_mean_size": 3.4}}}, {"quantity": "the threshold at 0 K of dissociative attachment, with the electron on what remains, in eV", "methods_and_checks": ["A threshold is the least energy that an electron has to bring for the parts at rest, with no barrier or resonance calculated, and a negative one means that the step gives out energy. Single points in PySCF, in a triple-zeta basis with diffuse functions (quadruple zeta for CCSD(T)), on ωB97X-D3(BJ) structures, with a shared spin–orbit shift and, unless the value is vertical, zero-point energy. A member may never have been made. Each ion has the lowest form that any start reached. Other isomers weren't searched for, and may lie lower. Thresholds of attachment aren't checked against measurements."], "members": [{"member": "e⁻ + SiF2(NH2)2 → SiF(NH2)2⁻ + F", "ωB97M-V": 5.87, "PBE0-D3(BJ)": 5.81, "r²SCAN-D4": 5.99, "B2GP-PLYP-D3(BJ)": 5.98, "CCSD(T)": 5.97}, {"member": "e⁻ + GeF2(NH2)2 → GeF(NH2)2⁻ + F", "ωB97M-V": 3.35, "PBE0-D3(BJ)": 3.36, "r²SCAN-D4": 3.43, "B2GP-PLYP-D3(BJ)": 3.46, "CCSD(T)": 3.51}, {"member": "e⁻ + SnF2(NH2)2 → SnF(NH2)2⁻ + F", "ωB97M-V": 2.29, "PBE0-D3(BJ)": 2.26, "r²SCAN-D4": 2.33, "B2GP-PLYP-D3(BJ)": 2.25, "CCSD(T)": 2.35}], "agreement": {"margin": 0.05, "all methods": {"on_each_member's_sign": {"agree": 3, "disagree": 0}, "on_each_pair's_order": {"agree": 3, "disagree": 0}}, "PBE0-D3(BJ) against ωB97M-V": {"on_each_member's_sign": {"agree": 3, "disagree": 0}, "on_each_pair's_order": {"agree": 3, "disagree": 0}, "mean_difference": -0.0267, "mean_absolute_difference_as_percent_of_the_mean_size": 0.9, "mean_absolute_difference_in_changes_between_members_as_percent_of_their_mean_size": 2.0}, "r²SCAN-D4 against ωB97M-V": {"on_each_member's_sign": {"agree": 3, "disagree": 0}, "on_each_pair's_order": {"agree": 3, "disagree": 0}, "mean_difference": 0.08, "mean_absolute_difference_as_percent_of_the_mean_size": 2.1, "mean_absolute_difference_in_changes_between_members_as_percent_of_their_mean_size": 2.2}, "B2GP-PLYP-D3(BJ) against ωB97M-V": {"on_each_member's_sign": {"agree": 3, "disagree": 0}, "on_each_pair's_order": {"agree": 3, "disagree": 0}, "mean_difference": 0.06, "mean_absolute_difference_as_percent_of_the_mean_size": 2.3, "mean_absolute_difference_in_changes_between_members_as_percent_of_their_mean_size": 4.2}, "CCSD(T) against ωB97M-V": {"on_each_member's_sign": {"agree": 3, "disagree": 0}, "on_each_pair's_order": {"agree": 3, "disagree": 0}, "mean_difference": 0.107, "mean_absolute_difference_as_percent_of_the_mean_size": 2.8, "mean_absolute_difference_in_changes_between_members_as_percent_of_their_mean_size": 2.8}}}]}